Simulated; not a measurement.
{"formula": "LaOS", "space_group": "Cmce", "property": "point defect", "of": {"defect": "O vacancy"}, "method": {"name": "HSE06 supercell at one k-point, with the atoms held where r²SCAN left them after a search in PBEsol, and corrected for its size", "program": "VASP 6.6.1, with our DFT code for the band gap and the permittivities, and pydefect 0.10.1 for the correction", "known_error": "Seven anion vacancies' levels were 0.5 eV from measured ones on average."}, "notes": ["Charges from +2 to −2 were calculated, in a supercell of 72 atoms whose images lie 11.9 Å apart. There, at one mean-value k-point, away from Γ, VASP relaxed 14 defect structures with PBEsol, and then, with r²SCAN, the best at each charge that the defect held. A relaxation stops, often at its first step in the second functional, once it is predicted to gain under 4 meV more in the first or 8 meV in the second, and that gain is counted. One that runs out of steps may have up to 50 meV left. The size correction (after Kumagai and Oba) uses a static permittivity of 12.6 to 16.8 by axis.", "The remaining notes are on the crystal's structure and ground state.", "The gap in r²SCAN is typically 20 to 30% too narrow, by our tests."], "caution": "Some of these results are doubtful; see the notes after them.", "values": {"host_band_gap_eV": 2.5, "stable_charges": null, "transition_levels": [{"charges": "+2/0", "above_valence_band_eV": 0.38, "below_conduction_band_eV": 2.12}, {"charges": "0/-2", "above_valence_band_eV": null, "below_conduction_band_eV": null}]}, "structure": {"cell": {"a": 13.271, "b": 5.95, "c": 5.945}, "sites": [["La", "8d", 0.1612, 0, 0], ["O", "8e", 0.25, 0.2442, 0.25], ["S", "8f", 0, 0.1247, 0.625]], "relaxed_in": "r²SCAN", "starting_structure": "a measured one from the Crystallography Open Database"}, "ground_state": {"method": "r²SCAN", "program": "our DFT code", "energy_above_hull_meV_per_atom": 0, "magnetic_order": "none"}, "notes_on_the_results": {"notes": ["VASP then ran HSE06 on five of the defect's structures and on the perfect cell, with the atoms held. Those are the states that were stable in r²SCAN or might become so, and the hybrid hasn't tested any other charge. The valence-band top is the perfect cell's highest level, moved by r²SCAN's step from its k-point to the true top, and the gap of 2.5 eV is HSE06's by our DFT code.", "The study in r²SCAN has these doubts. At a charge of −2, but for the move of the conduction-band bottom to HSE06's, electrons are bound hardly more deeply than in the perfect crystal, if at all, and may lie on the host. So that charge isn't counted. A separate search, for the crystal's doping limits, found this defect lower, with a formation energy at the valence-band top of 7.66 eV at a charge of −3 and 9.44 eV at −4. So which charges are stable isn't settled, nor is any level or energy that this undercuts. Whether a charge more negative than 0 is stable isn't known, since that turns on an energy that this method can't give. The hybrid ran only on its structures, so a level beside a charge of −2, −3 and −4 isn't settled here either.", "As the Fermi level rises through the gap, the defect's charge seems to go from +2 to 0, then −2. (+2/0) lies 0.38 eV above the valence-band top and 2.12 eV below the conduction-band bottom. It takes more than one electron at once (negative U), and there the charge +1 lies 0.52 eV higher. (0/−2) isn't settled, and came out 1.64 eV above the valence-band top and 0.85 eV below the conduction-band bottom. It takes more than one electron at once (negative U), and there the charge −1 lies 0.21 eV higher.", "Counting from the valence-band top, the study from r²SCAN's energies, in the same gap, has (+2/0) at 0.27 eV; (0/−2) at 1.57 eV. Not all of that study's levels are settled.", "At a charge of 0, one S atom nearby moves 3.3 Å, into the empty site, and then has 4 La at 2.63 to 2.72 Å and 4 O at 3.08 Å. At a charge of −2, one S atom nearby moves 3.2 Å, into the empty site, and then has 4 La at 2.65 to 2.72 Å and 4 O at 3.06 to 3.12 Å. At a charge of +2, its 4 nearest La (at first 2.39 to 2.43 Å away) move about 0.25 Å outwards.", "Much of the conduction-band bottom lies on La, whose 4f levels r²SCAN misplaces, so the defect's levels are less sure than usual.", "At a charge of 0 and −2 it has in effect become S on O's site beside a vacancy of S. No barrier to that change was calculated, so a plain vacancy may persist, with other levels. Only the nearest neighbours are listed, so longer bonds may be left out.", "HSE06 often makes so wide a gap too narrow, by a few tenths of an eV or, in the widest, by over 2 eV, so levels may lie further from one edge or both than is given, and one just inside the true gap may be missed."]}, "run_times": {"this_property": ["Our DFT code, r²SCAN single point (12 atoms, 36 k-points): 7 s on 4 vCPUs (AMD EPYC).", "Our DFT code, HSE06 single point with band energies (12 atoms, 36 k-points, bands at 2 k-points): 71 s on 16 vCPUs (AMD EPYC).", "Our DFT code, r²SCAN single point with band energies (12 atoms, 90 k-points, bands at 4 k-points): 12 s on 4 vCPUs (AMD EPYC).", "Our DFT code, r²SCAN DFPT Γ-point phonons, permittivity and Born charges with their ground state (12 atoms, 64 k-points, further k-points of its own for the field's response): 41 s on 16 vCPUs (AMD EPYC).", "pydefect, finite-size charge corrections, 19 runs: 1 to 3 s each on 4 vCPUs (AMD EPYC), summing to 40 s.", "Its runs, timed or not, include those on the perfect crystal, and the semilocal search for the defect's structures."]}}